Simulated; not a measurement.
{"formula": "Tl2HgMnCl6", "space_group": "C2/m", "property": "relaxed structure and formation energy", "method": {"name": "r²SCAN+U+rVV10 (U = 1.7 eV on Mn)", "program": "our DFT code", "known_error": "On oxides and halides with a U in our tests, it missed measured formation enthalpies by 0.03 eV per atom and volumes by 2% on average. Its competing phases and elements may have used any of our builds. Put on one zero, their energies agreed within 0.13 meV per atom in nine of ten, but about one magnetic run in fifty ended in another state."}, "notes": ["The values with spin–orbit coupling rest on a further run, with no atom moved and the spins started along c. All the others leave it out. In our tests on six compounds, our DFT code and VASP differed by 0.01 eV per atom on average in the coupling's effect on the formation energy.", "The hull is built from a list of measured and predicted phases of these elements, in the same method. Most of those were relaxed by a learned potential and then loosely by DFT, which in a few left the potential's cell as it was.", "The energies of the metals with a U, and of O₂, F₂ and Cl₂, each have a shift that is fitted to measured formation enthalpies.", "A label such as Cl1 counts that element's sites, in the structure's order.", "Through its 9 Cl, Tl shares faces with 1 Tl, 1 Hg and 2 Mn, edges with 4 Tl, 3 Hg and 1 Mn, and corners with 6 Tl and 1 Mn. Through its 6 Cl, Hg shares faces with 2 Tl, edges with 6 Tl, and corners with 6 Mn. Through its 6 Cl, Mn shares faces with 4 Tl, edges with 2 Tl, and corners with 2 Tl and 6 Hg.", "Our list of phases has no other structure of this formula, so none was compared.", "Its gap is called direct or indirect in the zone of the magnetic cell, which is twice as large as the crystal's primitive cell and folds its bands.", "In our tests on five chlorides and bromides, the gap in r²SCAN with a U was up to 1.5 eV too narrow.", "r²SCAN+U+rVV10 can choose the wrong magnetic order, or give one to a crystal that really has none."], "values": {"formation_energy_eV_per_atom": -1.186, "energy_above_hull_meV_per_atom": 31, "band_gap_eV": 1.64, "gap_is_direct": true, "least_direct_gap_eV": 1.64, "density_g_per_cm3": 5.57, "volume_Å3_per_atom": 26.16, "magnetic_order": "antiferromagnetic", "kind_of_order_is_decided_in_this_method": true, "net_moment_μB_per_formula_unit": 0.0, "formation_energy_with_spin_orbit_eV_per_atom": -1.144, "band_gap_with_spin_orbit_eV": 1.63, "dimensions_of_bonding": 3, "is_polar": false, "nearest_neighbours_Å": {"Mn–Cl": 2.51, "Hg–Cl": 2.56, "Tl–Cl": 3.21}, "neighbours": {"Tl": "9 Cl at 3.21 to 3.85 Å [2 more Cl at 4.00 Å]", "Hg": "6 Cl (2 at 2.56 and 4 at 2.71 Å) [HgCl₆ octahedron, angles 85 to 95°]", "Mn": "6 Cl (4 at 2.51 and 2 at 2.52 Å) [MnCl₆ octahedron]", "Cl1": "1 Mn at 2.52 Å, 1 Hg at 2.56 Å (Mn–Cl–Hg 154°) and 3 Tl (1 at 3.21 and 2 at 3.64 Å)", "Cl2": "1 Mn at 2.51 Å, 1 Hg at 2.71 Å (Mn–Cl–Hg 161°) and 3 Tl (1 at 3.22, 1 at 3.26 and 1 at 3.85 Å)"}, "lowest_mixture_of_other_formulas": [{"formula": "TlHgCl3", "space_group": "Pnma", "share_of_atoms": 0.5, "formation_energy_eV_per_atom": -0.955, "structure_is_from": "the Materials Project"}, {"formula": "TlMnCl3", "space_group": "Pnma", "share_of_atoms": 0.5, "formation_energy_eV_per_atom": -1.48, "structure_is_from": "the Materials Project"}], "energy_above_that_mixture_meV_per_atom": 31}, "structure": {"cell": {"a": 12.231, "b": 7.146, "c": 7.4, "beta": 126}, "sites": [["Tl", "4i", 0.2473, 0, 0.7354], ["Hg", "2a", 0, 0, 0], ["Mn", "2d", 0, 0.5, 0.5], ["Cl", "4i", 0.2534, 0, 0.1747], ["Cl", "8j", 0.0434, 0.2562, 0.306]], "relaxed_in": "r²SCAN+U+rVV10 (U = 1.7 eV on Mn)", "before_relaxation": {"source": "a calculated one from the Open Quantum Materials Database", "space_group": "C2/m", "cell": {"a": 12.406, "b": 7.216, "c": 7.435, "beta": 125.56}, "sites": [["Tl", "4i", 0.2475, 0, 0.7341], ["Hg", "2a", 0, 0, 0], ["Mn", "2d", 0, 0.5, 0.5], ["Cl", "4i", 0.2568, 0, 0.1787], ["Cl", "8j", 0.0434, 0.2586, 0.3081]]}}, "notes_on_the_results": {"notes": ["DFT reaches this structure both by itself and after a learned potential has taken the relaxation's first steps. No distortion of lower symmetry was looked for, except any that an order of spins or orbitals brings, so the crystal may be unstable against one.", "The formation energy is relative to hcp Tl, solid Hg, Mn's fitted energy and Cl₂'s fitted energy.", "Occupations of the d shells' natural orbitals, out of 1 for each spin, with U = 1.7 eV on Mn: Mn, majority 1.00 × 3, 0.99, 0.98 and minority 0.10 × 2, 0.03 × 3."]}, "run_times": {"relaxation_and_ground_state": ["The learned potential PET-OMat, first guess at the structure, which DFT may not use (10 atoms): 9 s on 4 vCPUs (AMD EPYC).", "Our DFT code, r²SCAN+U+rVV10 single point, 6 runs (10 atoms, spin-polarised): from 7 s (45 k-points, light settings) to 10 s (45 k-points) on 4 vCPUs, summing to 51 s.", "Our DFT code, r²SCAN+U+rVV10 single point, 5 runs (20 atoms, 24 k-points, spin-polarised, light settings): 5 to 10 s each on 16 vCPUs, summing to 40 s.", "Our DFT code, r²SCAN+U+rVV10 relaxation, 4 runs (spin-polarised): from 7 s (10 atoms, 24 k-points, 4 steps) to 44 s (20 atoms, 72 k-points, 6 steps) on 16 vCPUs, summing to 82 s.", "Our DFT code, r²SCAN+U+rVV10 single point with band energies, 3 runs (20 atoms, spin-polarised): from 8 s (18 k-points, bands at 12 k-points) to 51 s (72 k-points, bands at 54 k-points) on 16 vCPUs, summing to 71 s.", "Our DFT code, r²SCAN+U+rVV10+SOC single point with band energies (20 atoms, 18 k-points, bands at 12 k-points): 50 s on 16 vCPUs (Intel Xeon).", "Together these used 69 vCPU-minutes."]}}